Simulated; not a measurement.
{"formula": "La12Ni5Ga", "space_group": "Immm", "property": "Bader charges", "method": {"name": "r²SCAN, with Bader's analysis of the density", "program": "our DFT code", "known_error": "In our tests on over 100 crystals, our DFT code's and VASP's mean charges of an element differed by 0.01 e in the median, and by about 0.3 e at most, in perchlorates, where our DFT code's match a calculation with all the electrons."}, "notes": ["Sites are numbered by element in the order of the structure's list, and are given only where an element's atoms differ by 0.05 e or more.", "A Bader charge is not an oxidation state: in a salt it's usually smaller, and in an alloy it also counts how the atoms share the space.", "Our own script averages the atoms' charges, and gives any maximum of the density on a bond between two like atoms of a non-metal or metalloid to those atoms.", "Electrons between the atoms, as in an electride, count as an atom's unless the density has a maximum there."], "values": {"mean_charges_e": {"La": 0.77, "Ni": -1.48, "Ga": -1.82}, "charges_of_unlike_sites_e": {"La1": 0.61, "La2": 0.82, "La3": 0.89, "Ni1": -1.68, "Ni2": -1.38, "Ni3": -1.49}, "mean_basin_volumes_Å3": {"La": 29.3, "Ni": 23.8, "Ga": 40.4}}, "structure": {"cell": {"a": 9.666, "b": 10.056, "c": 10.511}, "sites": [["La", "8l", 0, 0.1858, 0.199], ["La", "8m", 0.3074, 0, 0.3295], ["La", "8n", 0.3091, 0.1783, 0], ["Ni", "2a", 0, 0, 0], ["Ni", "4g", 0, 0.3662, 0], ["Ni", "4j", 0.5, 0, 0.129], ["Ga", "2c", 0.5, 0.5, 0]], "relaxed_in": "r²SCAN", "starting_structure": "a calculated one from the Alexandria database"}, "ground_state": {"method": "r²SCAN", "program": "our DFT code", "energy_above_hull_meV_per_atom": 8, "magnetic_order": "none"}, "run_times": {"this_property": ["Our DFT code, r²SCAN single point with Bader charges (18 atoms, 192 k-points): 57 s on 16 vCPUs (Intel Xeon)."]}}